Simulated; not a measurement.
{"material": "amorphous Ge₄₉Sb₉S₂₁Te₂₁", "family": "selector and phase-change alloys", "design": {"base": "Ge", "second": "Sb", "second_percent": 9, "third": "S", "third_percent": 21, "fourth": "Te", "fourth_percent": 21}, "nominal_atomic_percent": {"Ge": 49.0, "S": 21.0, "Sb": 9.0, "Te": 21.0}, "method": "One cell of this glass, which learned potentials quenched from the melt and DFT then relaxed. One cell's values scatter about the glass's. The melts were cooled under a load, which was chosen to bring six trial glasses near their measured densities. So fast a quench leaves more disorder than a real glass has, and the composition may really crystallise or unmix. VASP then calculated the cells in r²SCAN+rVV10 at one k-point, without spin. A cell counts as relaxed if no force is over 0.15 eV/Å. A learned potential proposes how the ions follow a strain or a field, and directions in which it slides are pinned. That can leave one cell's modulus a fifth too high. The moduli are Voigt's averages, an upper bound. Neighbours are counted within 0.4 Å of the sum of their covalent radii but not across four-membered rings, and their means are over the atoms. The mean bond length averages each kind of bond's median. The formation energy is from the elements' crystals and molecules, whose runs had their own cutoff and k-meshes, with no correction. The electrons' responses are plain r²SCAN's. The spectrum is of independent electrons on a finer mesh, with the empty bands raised by HSE06's shift. Tauc's line is fitted where α is 100,000 to 400,000 per cm. The index is at 1550 nm, from that spectrum alone. The index leaves out the defects' absorption, below the Tauc gap or under 0.25 eV in r²SCAN. A nearly gapless cell's index can be a fifth from the others'.", "check_against_measurements": {"summary": "Against measurements on chalcogenide films and glasses, this method's mean error, and its root-mean-square error in a change, were: density 3% low and 4% (32 cases, and 1 with no value); Young's modulus 14% low and 20% (32 cases); index 7% high and 11% (18 cases); dielectric constant κ 4% high and 24% (8 cases, and 2 with no value); Tauc gap 22% low and 29% (27 cases). Over amorphous materials of all sorts, they were 1% high and 2% for 50 bond lengths, and 1% high and 13% for 53 coordination numbers. Between like materials the Tauc gap did no better than predicting no change. There were too few cases to judge dielectric constant κ. No formation energy or thermal conductivity was compared.", "properties": {"density": {"bar": "met", "least_change_taken_as_resolved": "10%"}, "Young's modulus": {"bar": "missed, with an error in a change of 20%, against a bar of 13% and 44% for predicting no change", "least_change_taken_as_resolved": "22%"}, "refractive index": {"bar": "missed, with an error in a change of 11%, against a bar of 3.5% and 22% for predicting no change", "least_change_taken_as_resolved": "13%"}, "mean bond length": {"bar": "missed, with an error in a change of 2.7% among films, against a bar of 2% and 22% for predicting no change", "least_change_taken_as_resolved": "4%"}, "mean coordination number": {"bar": "missed, with an error in a change of 13% (15% among films), against a bar of 10% and 69% for predicting no change", "least_change_taken_as_resolved": "17%"}}, "failed": {"Tauc gap, between like materials": "an error in a change of 29%, against a bar of 9% and 24% for predicting no change"}}, "atoms_in_the_cell": {"Ge": 48, "S": 21, "Sb": 8, "Te": 21}, "density_g_per_cm3": 4.992, "youngs_modulus_gpa": 40.807, "mean_coordination": 3.082, "mean_bond_length_angstrom": 2.575, "formation_energy_ev_per_atom": -0.011, "bulk_modulus_gpa": 27.263, "shear_modulus_gpa": 16.316, "failures": [], "structure_from_the_learned_potential": {"cubic_cell_side_angstrom": 13.821, "positions_angstrom": {"Ge": [[4.849, 8.828, 11.667], [7.653, 5.972, 6.462], [1.284, 11.793, 6.71], [13.572, 1.27, 7.676], [5.185, 12.784, 0.448], [10.241, 0.797, 13.279], [12.194, 9.066, 12.295], [7.308, 3.124, 3.152], [11.521, 0.553, 3.883], [5.049, 5.254, 5.124], [5.232, 11.115, 6.093], [2.016, 11.885, 2.566], [6.837, 13.714, 8.506], [4.091, 0.785, 11.342], [4.226, 11.061, 1.897], [0.259, 1.34, 13.664], [1.666, 6.542, 8.549], [5.425, 2.092, 4.907], [0.088, 10.913, 1.366], [5.629, 1.951, 7.5], [12.468, 10.37, 8.977], [11.832, 3.909, 1.291], [3.349, 2.935, 8.215], [6.545, 6.908, 11.146], [1.071, 3.456, 5.165], [9.813, 1.992, 5.612], [6.489, 8.771, 3.759], [7.902, 12.533, 2.813], [7.435, 11.808, 7.035], [3.434, 1.467, 1.061], [7.276, 4.026, 11.021], [9.619, 7.253, 2.013], [9.799, 6.105, 13.589], [9.347, 3.111, 8.224], [13.394, 12.733, 12.332], [4.38, 9.115, 0.358], [10.224, 12.178, 0.239], [2.212, 0.502, 3.064], [0.03, 1.732, 3.668], [2.268, 6.086, 13.729], [11.186, 6.317, 10.237], [3.61, 3.67, 13.556], [11.868, 4.884, 12.771], [2.216, 1.805, 10.147], [5.888, 11.146, 3.716], [5.713, 5.742, 0.859], [8.578, 1.805, 11.571], [5.617, 12.867, 10.473]], "S": [[3.028, 7.655, 1.418], [9.569, 11.281, 3.813], [6.389, 5.317, 3.114], [9.714, 3.711, 10.61], [3.217, 13.515, 13.172], [12.544, 12.717, 0.89], [7.027, 3.628, 8.253], [4.679, 7.67, 4.786], [10.844, 9.053, 1.332], [5.643, 0.939, 1.397], [8.819, 3.903, 4.762], [0.099, 3.044, 1.705], [3.444, 5.138, 7.798], [3.954, 0.28, 4.536], [1.925, 1.94, 6.683], [0.812, 10.149, 8.152], [12.15, 1.658, 12.408], [5.029, 2.722, 11.935], [13.416, 13.181, 6.289], [12.751, 8.292, 10.076], [0.776, 0.233, 9.515]], "Sb": [[3.663, 12.864, 7.396], [12.463, 9.503, 3.155], [4.336, 8.786, 7.115], [10.554, 9.399, 7.192], [0.125, 7.005, 3.016], [9.979, 12.031, 6.099], [6.68, 7.704, 8.48], [12.834, 4.723, 6.396]], "Te": [[3.884, 11.062, 9.714], [6.841, 8.302, 1.146], [9.118, 7.802, 11.683], [2.984, 4.291, 3.608], [1.328, 3.367, 12.065], [11.479, 5.607, 3.337], [1.727, 10.284, 4.617], [3.106, 6.848, 11.288], [0.878, 10.225, 12.774], [8.689, 8.036, 4.947], [13.461, 6.832, 13.763], [10.174, 1.932, 1.939], [9.223, 0.368, 9.374], [0.049, 7.292, 6.055], [11.03, 11.618, 11.487], [10.09, 5.968, 7.7], [7.898, 4.296, 13.819], [8.309, 9.993, 8.939], [13.671, 4.549, 9.08], [7.616, 0.392, 4.981], [7.021, 12.084, 12.532]]}}, "structure_relaxed_by_dft": {"cubic_cell_side_angstrom": 13.749, "positions_angstrom": {"Ge": [[4.862, 9.167, 11.764], [7.542, 5.351, 6.396], [1.177, 11.777, 6.773], [13.396, 1.381, 7.676], [5.272, 12.712, 0.494], [10.266, 0.761, 13.241], [12.138, 8.953, 12.395], [7.156, 3.173, 3.007], [11.366, 0.535, 3.725], [5.043, 5.313, 4.969], [5.09, 11.05, 6.16], [1.995, 11.846, 2.65], [6.84, 13.643, 8.406], [4.098, 0.658, 11.234], [4.241, 11.097, 2.016], [0.41, 1.448, 13.675], [1.681, 6.484, 8.469], [5.337, 2.038, 4.773], [0.126, 10.87, 1.387], [5.58, 1.877, 7.33], [12.209, 10.138, 8.906], [11.796, 4.155, 0.982], [3.352, 2.879, 8.173], [5.777, 6.821, 11.284], [0.972, 3.536, 5.144], [9.737, 1.901, 5.365], [6.595, 8.797, 3.781], [7.872, 12.452, 2.787], [7.333, 11.637, 7.052], [3.395, 1.4, 1.03], [7.447, 3.974, 10.987], [9.611, 7.159, 1.992], [9.845, 6.055, 13.442], [9.649, 2.761, 7.843], [13.397, 12.753, 12.202], [4.318, 9.204, 0.488], [10.294, 12.068, 0.257], [2.139, 0.541, 3.059], [13.707, 1.792, 3.622], [2.453, 6.177, 0.037], [10.918, 6.585, 10.237], [3.863, 3.552, 13.502], [11.615, 4.745, 11.99], [2.232, 1.812, 10.147], [5.88, 11.138, 3.83], [5.613, 5.861, 0.553], [8.714, 1.733, 11.47], [5.62, 12.684, 10.359]], "S": [[2.894, 7.865, 1.573], [9.615, 11.318, 3.783], [6.214, 5.352, 2.892], [9.891, 3.625, 10.742], [3.303, 13.324, 13.125], [12.576, 12.717, 0.869], [7.292, 3.4, 7.907], [4.764, 7.71, 4.786], [10.859, 8.978, 1.325], [5.633, 0.955, 1.449], [8.724, 3.93, 4.643], [0.062, 3.088, 1.643], [3.556, 5.082, 7.851], [3.831, 0.265, 4.561], [1.821, 1.968, 6.65], [0.73, 10.239, 8.343], [12.243, 1.455, 12.3], [5.181, 2.48, 11.904], [13.203, 13.098, 6.347], [12.687, 8.137, 10.03], [0.678, 0.348, 9.517]], "Sb": [[3.558, 12.834, 7.449], [12.438, 9.48, 3.195], [4.256, 8.695, 7.19], [10.208, 9.176, 7.08], [0.145, 6.975, 2.998], [9.848, 11.987, 6.149], [6.437, 7.401, 8.613], [12.632, 4.779, 6.501]], "Te": [[3.77, 10.89, 9.726], [6.851, 8.436, 1.143], [9.031, 7.866, 11.699], [2.937, 4.294, 3.574], [1.517, 3.481, 12.073], [11.49, 5.537, 3.357], [1.692, 10.225, 4.707], [2.962, 7.253, 11.272], [0.946, 10.112, 12.799], [8.829, 7.836, 4.718], [13.469, 6.579, 0.027], [10.088, 2.034, 1.849], [9.345, 0.352, 9.145], [13.748, 7.324, 6.154], [11.059, 11.527, 11.385], [9.992, 6.092, 7.751], [7.803, 4.35, 13.699], [8.025, 9.811, 8.95], [13.658, 4.469, 9.114], [7.533, 0.366, 4.91], [7.045, 11.969, 12.457]]}}, "run_times": ["melt and quench on a learned NEP in LAMMPS, and an anneal on PET-MAD-S 1.6, 6 runs (98 to 102 atoms): 1,014 to 1,264 s each on 4 vCPUs (AMD EPYC).", "r²SCAN+rVV10 relaxation in VASP, 6 runs (98 to 102 atoms): 616 to 1,089 s each on 16 vCPUs (AMD EPYC, Intel Xeon).", "r²SCAN response to a field in VASP, with no result, 2 runs: 108 to 9,243 s each on 16 vCPUs (AMD EPYC).", "r²SCAN+rVV10 elastic constants in VASP, 6 runs (98 to 102 atoms): 888 to 1,740 s each on 16 vCPUs (AMD EPYC, Intel Xeon).", "HSE06 levels in VASP, 4 runs (98 to 102 atoms): 202 to 284 s each on 16 vCPUs (AMD EPYC, Intel Xeon).", "r²SCAN optical spectrum in VASP, 4 runs (98 to 102 atoms): 436 to 975 s each on 16 vCPUs (AMD EPYC, Intel Xeon).", "r²SCAN response to a field in VASP, 2 runs (102 atoms): 1,873 to 2,189 s each on 16 vCPUs (AMD EPYC, Intel Xeon).", "r²SCAN+rVV10 force constants in VASP, 2 runs (102 atoms): 526 to 596 s each on 16 vCPUs (AMD EPYC, Intel Xeon)."]}